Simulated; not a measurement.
{"material": "amorphous Si₇₉Al₁₂Zr₉ oxynitride with 66% N", "nominal_atomic_percent": {"Al": 4.88, "N": 39.16, "O": 20.17, "Si": 32.13, "Zr": 3.66}, "how_its_cells_were_made": "The learned potential PET-MAD-S 1.6 cooled 6 melts of about 100 atoms (starting temperature 3900 to 4300 K) at 86 to 94 K/ps, with its pressure corrected to DFT's, to 45% of their starting temperature, and then to 300 K in a few ps. VASP, in r²SCAN+rVV10 without spin, then relaxed each glass's atoms and volume at 0 K. Springs kept the hot anions from pairing. So fast a quench leaves more disorder than a real glass has, and the composition may really crystallise or unmix.", "cell": "Number 5 of 6. One cell's values scatter about the glass's.", "atoms_in_the_cell": {"Al": 6, "N": 40, "O": 21, "Si": 33, "Zr": 3}, "structure": {"method": "A learned potential's quench, last relaxed in r²SCAN+rVV10 by our DFT code.", "cubic_cell_side_angstrom": 10.499, "positions_angstrom": {"Al": [[3.97, 0.58, 1.83], [10.3, 1.01, 7.69], [4.1, 6.66, 10.0], [6.32, 3.16, 8.61], [4.0, 2.01, 6.57], [5.03, 6.13, 2.65]], "N": [[2.56, 2.76, 9.74], [1.58, 9.37, 9.66], [4.49, 5.69, 4.48], [9.8, 9.32, 1.05], [2.48, 3.69, 4.23], [2.58, 3.34, 6.93], [7.12, 3.35, 1.63], [0.33, 5.92, 0.9], [7.43, 1.83, 9.29], [9.44, 10.44, 8.96], [8.81, 7.05, 5.77], [1.97, 5.97, 5.97], [6.22, 4.67, 7.07], [5.0, 2.89, 5.22], [6.88, 6.74, 3.18], [10.11, 9.62, 3.97], [4.33, 8.48, 9.69], [8.17, 1.02, 1.21], [1.36, 7.97, 2.57], [3.23, 8.23, 4.66], [2.74, 1.86, 1.99], [1.09, 4.8, 8.96], [3.23, 9.44, 1.65], [9.37, 3.63, 0.01], [7.3, 9.66, 2.64], [9.08, 4.78, 2.65], [8.01, 1.99, 3.75], [5.51, 1.32, 2.45], [3.86, 5.26, 8.76], [6.14, 6.84, 8.95], [7.18, 4.5, 4.47], [9.18, 5.05, 7.78], [6.58, 9.65, 7.87], [0.95, 3.45, 1.72], [9.78, 0.81, 5.88], [4.44, 0.09, 6.03], [7.14, 9.41, 10.23], [10.08, 2.72, 7.92], [6.49, 8.59, 5.13], [4.83, 2.2, 8.18]], "O": [[0.65, 1.11, 0.27], [4.75, 4.07, 2.63], [3.18, 6.5, 2.33], [2.36, 6.79, 0.03], [4.92, 8.06, 2.81], [7.91, 6.4, 0.72], [0.59, 1.8, 3.79], [0.07, 4.17, 5.63], [4.97, 2.81, 0.24], [7.98, 2.86, 6.24], [0.12, 8.73, 6.91], [2.68, 8.78, 7.11], [6.8, 4.42, 9.71], [3.9, 0.51, 10.37], [5.29, 6.05, 0.79], [9.29, 7.47, 2.8], [4.72, 6.89, 6.67], [1.42, 0.44, 7.62], [1.98, 0.07, 5.05], [7.26, 0.37, 5.74], [0.2, 7.23, 8.84]], "Si": [[9.44, 3.73, 6.76], [10.14, 4.41, 1.35], [6.41, 8.42, 3.4], [1.69, 6.65, 1.62], [8.04, 2.48, 0.3], [8.31, 6.32, 2.33], [1.79, 4.26, 5.73], [1.39, 9.36, 7.91], [10.34, 8.68, 2.56], [0.93, 6.23, 9.82], [7.88, 3.66, 3.17], [1.73, 2.71, 3.06], [7.17, 0.93, 2.61], [3.47, 6.69, 5.47], [6.4, 3.69, 5.71], [0.1, 10.16, 10.26], [4.07, 1.99, 9.64], [3.13, 8.25, 2.89], [3.1, 9.57, 5.7], [5.5, 2.88, 1.74], [8.33, 1.49, 5.31], [2.6, 4.02, 8.53], [1.7, 2.29, 0.66], [6.67, 5.87, 10.31], [7.69, 0.1, 9.03], [5.98, 9.9, 6.24], [0.45, 0.44, 4.63], [5.17, 5.79, 7.83], [10.0, 4.01, 8.97], [5.98, 8.62, 9.19], [3.16, 9.46, 10.42], [8.12, 9.79, 1.08], [4.17, 4.02, 4.22]], "Zr": [[8.92, 9.05, 5.61], [10.49, 6.52, 6.91], [6.86, 6.41, 5.42]]}}, "density": {"method": "The volume that VASP's r²SCAN+rVV10 gave after the learned potential's quench.", "known_error": "It was 4% from the measured density (root mean square) in 45 oxide glasses and dense films.", "g_per_cm3": 3.24}, "thermal_conductivity": {"method": "Calculated by the harmonic theory of Allen and Feldman, in r²SCAN+rVV10 without spin, by our plane-wave PAW DFT code. That relaxed the cell's atoms again at its volume, to 0.003 eV/Å, and found its force constants by perturbation theory, at 500 eV and Γ. They were interpolated to 4×4×4 wavevectors, with the long-ranged forces of the Born charges. A mode's diffusivity sums its couplings to the others by the heat flux, and we gave that sum's delta function a Gaussian's standard deviation of 1.6 meV, which is four spacings of the lower half of the modes. The modes have Bose–Einstein statistics, and the structure is frozen at every temperature. Anharmonicity, the long free paths of sound waves, any electrons' heat and a film's interfaces are left out.", "known_error": "It usually reads low, and it failed its check on films. For about 55 bulk oxide glasses at room temperature, it gave a median 0.8 of the measured value, and 0.65 to 1.1 for eight in ten. About a quarter of those were measured as diffusivities, which we multiplied by our own heat capacities. For 19 oxide and nitride films the median was 0.8 too, but that range was 0.5 to 1.6, and it predicted the changes between one laboratory's films no better than assuming none. In–Zn and In–Ga–Zn oxides read 0.45 to 0.75, and no oxide of Hf or Zr could be checked. Other temperatures are nearly unchecked, and the cold values can be much lower still, as Si₃N₄'s was at 100 K.", "cautions": ["Some of these results are doubtful; see the notes after them."], "at_300_k_w_per_m_k": 1.27, "along_x_y_and_z_at_300_k_w_per_m_k": [1.28, 1.21, 1.33], "by_temperature_w_per_m_k": {"100 K": 0.463, "150 K": 0.752, "200 K": 0.978, "250 K": 1.15, "300 K": 1.27, "400 K": 1.44, "500 K": 1.55, "600 K": 1.61}, "notes_on_the_results": {"cautions": ["In this cell, halving or doubling the Gaussian changes the value at 100 K by 11%."]}}, "dielectric_response": {"method": "Perturbation theory in r²SCAN+rVV10 by our DFT code, on a shifted 2×2×2 mesh, with the ions' part from the harmonic modes at Γ. One soft mode can dominate that part in a cell.", "known_error": "These weren't themselves checked against measurements. In 356 oxide cells both constants were a median 2% above those of a method in VASP, whose static constant erred by about 25% against measured oxides. That one was 1.6 to 1.8 times too high for five of nine films with much La or Zr, and only 0.4 to 0.6 of the four highest measured constants, those of Nb₂O₅, SrTa₂O₆, LaLuO₃ and a bismuth borate.", "electronic_dielectric_constant": 3.85, "static_dielectric_constant": 9.34, "mean_born_charges_e": {"Al": 2.87, "N": -2.41, "O": -2.07, "Si": 3.31, "Zr": 4.48}}, "run_times": ["r²SCAN+rVV10 relaxation, perturbation theory with a field and Allen–Feldman sums in our DFT code (103 atoms): 332 s on 16 vCPUs (AMD EPYC)."]}